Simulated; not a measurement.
{"formula": "NdPdSn", "space_group": "Pnma", "property": "surface energy and work function", "of": {"face": "(1 0 0)", "termination": "Nd, with PdSn at 1.37 Å beneath it as cut"}, "method": {"name": "r²SCAN on a slab", "program": "our DFT code", "known_error": "In our r²SCAN tests, work functions were 0.2 eV too low on average and up to 0.7 (37 faces of 16 crystals), and five elements' mean surface energies within 21% of measurement; compounds' are untested."}, "notes": ["The surface stress is rough: in our test on one face of a metal, it went from 0.8 to 1.9 N/m with the mesh and the thickness.", "The cut parts a slightly buckled plane of atoms, and a face that ends in the whole plane can have very different values.", "The cut breaks 16.0 Nd–Pd (3.42 to 3.46 Å), 16.0 Nd–Sn (3.26 to 3.36 Å), 5.3 Nd–Nd (3.83 Å) and 5.3 Pd–Sn (2.92 Å) bonds per nm², for the two new faces together.", "The slab is bare and stoichiometric. A learned potential (PET-OMat) chose its cut and starting positions, from which r²SCAN relaxed it. A reconstruction may have been missed, and no other thickness was tried.", "The values leave out spin–orbit coupling.", "The remaining notes are on the crystal's structure and ground state.", "Nd is calculated as trivalent, with its 4f electrons held in the core, so their moment and levels are left out. Its PAW file is pslibrary's, regenerated with an added f projector that was set by agreement with VASP.", "The ground state's values with spin–orbit coupling are our DFT code's without it, plus the changes that VASP finds in r²SCAN, since our DFT code can't add it with our PAW files that hold 4f electrons in the core."], "structure": {"cell": {"a": 7.511, "b": 4.703, "c": 7.987}, "sites": [["Nd", "4c", 0.0119, 0.25, 0.2034], ["Pd", "4c", 0.3015, 0.25, 0.9163], ["Sn", "4c", 0.19, 0.25, 0.588]], "relaxed_in": "r²SCAN", "starting_structure": "a calculated one from the Materials Project", "slab": {"atoms": 24, "thickness_A": 15.0, "surface_cell": {"a": 4.7, "b": 7.99, "gamma": 90.0}}}, "values": {"surface_energy_J_per_m2": 1.19, "work_function_eV": 2.53, "tensile_surface_stress_averaged_over_directions_N_per_m": 0.7, "outer_atoms_move_out_from_slab_middle_A": {"Nd": -0.35}}, "ground_state": {"method": "r²SCAN", "program": "our DFT code", "energy_above_hull_meV_per_atom": 0, "magnetic_order_without_4f_moments": "none"}, "run_times": {"this_property": ["The learned potential PET-OMat, first guess at the structure, which DFT may not use (12 atoms): 8 s on 4 vCPUs (Intel Xeon).", "The learned potential PET-OMat, screening and relaxations of candidate slabs, 3 runs (at most 112 atoms): from 44 s (1 face) to 2.5 min (13 faces) on 16 vCPUs, summing to 4.0 min.", "Our DFT code, r²SCAN relaxation in a fixed cell, 4 runs (24 atoms, cell with vacuum): from 32 s (40 k-points, 6 steps) to 70 s (32 k-points, 6 steps) on 16 vCPUs, summing to 3.4 min.", "Our DFT code, r²SCAN single point, 7 runs: from 20 s (24 atoms, 84 k-points, cell with vacuum) to 1.8 min (24 atoms, 96 k-points, cell with vacuum) on 16 vCPUs, summing to 4.8 min.", "Together these used 3.3 vCPU-hours.", "These runs were for 4 cuts of its faces together."]}}